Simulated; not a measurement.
{"formula": "RbK5H6", "space_group": "C2/m", "property": "refractive index and optical absorption", "method": {"name": "r²SCAN by independent particles, moved to HSE06's gap, without excitons, local fields, phonons or spin–orbit coupling", "program": "dft", "known_error": "In our tests on 54 crystals with direct gaps over 1.2 eV, it missed the refractive index measured below the gap by 3% on average, while Abbe numbers were about a quarter too high, and absorption near the edge was often only half the measured."}, "notes": ["The remaining notes are on the crystal's structure and ground state.", "The gap in r²SCAN is typically 20 to 30% too narrow, by our tests."], "structure": {"cell": {"a": 7.004, "b": 12.133, "c": 7, "beta": 109.48}, "sites": [["Rb", "2a", 0, 0, 0], ["K", "2d", 0, 0.5, 0.5], ["K", "4g", 0, 0.3334, 0], ["K", "4h", 0, 0.1676, 0.5], ["H", "4i", 0.2569, 0, 0.7437], ["H", "8j", 0.2442, 0.3288, 0.747]], "relaxed_in": "r²SCAN", "starting_structure": "a calculated one from the Alexandria database"}, "values": {"refractive_index_at_long_wavelengths": 1.58, "electronic_permittivity": 2.51, "refractive_index_at_589_nm": 1.63, "birefringence_at_long_wavelengths": 0.0, "birefringence_at_589_nm": 0.0, "abbe_number": 18, "onset_of_direct_absorption_at_1_per_μm_eV": 4.36, "onset_above_band_gap_eV": 0.0, "onset_of_direct_absorption_at_10_per_μm_eV": 4.48, "direct_absorption_at_589_nm_per_μm": 0, "efficiency_of_an_ideal_solar_cell_0.5_μm_thick_by_direct_absorption_percent": 0.0}, "ground_state": {"method": "r²SCAN", "program": "dft", "energy_above_hull_meV_per_atom": 3, "magnetic_order": "none"}, "notes_on_the_results": {"notes": ["Every transition is moved up by 0.61 eV, which makes the least direct gap 4.36 eV, as in HSE06. That is also its band gap.", "The transition across r²SCAN's least direct gap, at Γ, is allowed: its Kane energy 2|p|²/m is 2.59 eV, as a mean over polarisations.", "Up to 11 eV, the mean ε₂, smoothed by 0.1 eV, has peaks of 3.1 at 5.7 eV, 3.8 at 6.7 eV, 2.9 at 8.9 eV and 1.2 at 10.5 eV.", "The onsets share the error of HSE06's gap. In our tests on crystals other than halides to which it gave 4 to 6 eV, HSE06 missed 14 measured band gaps by 0.4 eV on average, nearly always too narrow, and 28 edges of absorption by as much, either way."]}, "run_times": {"this_property": ["HSE06 single point with band energies (12 atoms, 3×3×3 k-mesh, bands at 6 k-points): 13 s on 16 vCPUs (Intel Xeon).", "r²SCAN single point with independent-particle optics (12 atoms, 4×4×4 k-mesh, 83 bands, k·p interpolation between the k-points): 80 s on 4 vCPUs (Intel Xeon).", "r²SCAN single point with independent-particle optics (12 atoms, 4×4×4 k-mesh, 1 k-point for the optics, 27 empty bands): 26 s on 4 vCPUs (Intel Xeon).", "Together these used 11 vCPU-minutes."]}}